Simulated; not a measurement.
{"formula": "C10H2I2O2S2", "space_group": "P2_1/c", "property": "band gap", "method": {"name": "HSE06, without phonons or spin–orbit coupling, but for the values that name the coupling", "program": "dft", "known_error": ""}, "notes": ["The change that spin–orbit coupling makes to the gap is from HSE06 made self-consistent with it."], "values": {"band_gap_eV": 1.65, "gap_type": "direct", "valence_top_at": "Γ", "conduction_bottom_at": "Γ", "least_direct_gap_eV": 1.65, "band_gap_with_spin_orbit_eV": 1.61, "least_direct_gap_with_spin_orbit_eV": 1.61}, "structure": {"cell": {"a": 4.109, "b": 6.634, "c": 21.345, "beta": 99.88}, "sites": [["C", "4e", 0.0635, 0.1608, 0.1267], ["C", "4e", 0.0704, 0.6839, 0.9703], ["C", "4e", 0.1131, 0.6442, 0.4339], ["C", "4e", 0.1376, 0.0409, 0.563], ["C", "4e", 0.2311, 0.6481, 0.0368], ["H", "4e", 0.2701, 0.5171, 0.4503], ["O", "4e", 0.4301, 0.7339, 0.5665], ["S", "4e", 0.2783, 0.1166, 0.6396], ["I", "4e", 0.0644, 0.5457, 0.6991]], "relaxed_in": "r²SCAN+rVV10", "starting_structure": "a measured one from the Crystallography Open Database"}, "ground_state": {"method": "r²SCAN+rVV10", "program": "dft", "energy_above_hull_meV_per_atom": 322, "band_gap_eV": 1.07, "band_gap_with_spin_orbit_eV": 1.04, "magnetic_order": "none"}, "run_times": {"this_property": ["HSE06 single point with band energies (36 atoms, 24 k-points, bands at 5 k-points): 39 s on 32 vCPUs (Intel Xeon).", "HSE06 single point (36 atoms, 12 k-points): 18 s on 16 vCPUs (AMD EPYC).", "HSE06+SOC single point (36 atoms, 12 k-points): 2.8 min on 32 vCPUs (Intel Xeon).", "Together these used 1.9 vCPU-hours."]}}